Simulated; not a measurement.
{"formula": "Ba3ThSe7", "space_group": "Imm2", "property": "relaxed structure and ground state", "method": {"name": "r²SCAN+rVV10", "program": "dft", "spin_orbit_shift_from": {"band gap": "r²SCAN+rVV10+SOC", "formation energy": "r²SCAN+rVV10+SOC"}, "in_general": "The crystal is relaxed with density functional theory in a plane-wave PAW code, using r²SCAN+rVV10, with spin. That is r²SCAN, a meta-GGA functional, with the nonlocal rVV10 term for dispersion forces. DFT starts from a learned potential's guess (PET-MAD or PET-OMat) where that lies near the starting structure, and from the starting structure too where the guess goes far. A few collinear magnetic orders are tried wherever a moment survives, and the relaxation keeps the starting symmetry unless such an order lowers it. All this is at 0 K, for perfectly ordered crystals, without zero-point energy, spin–orbit coupling or a Hubbard U."}, "notes": ["Thorium has no stable isotope, so this crystal is radioactive."], "values": {"volume_Å3_per_atom": 31.51, "density_g_per_cm3": 5.73, "formation_energy_eV_per_atom": -1.92, "cohesive_energy_eV_per_atom": 4.82, "band_gap_eV": 1.18, "least_direct_gap_eV": 1.19, "formation_energy_with_spin_orbit_eV_per_atom": -1.919, "band_gap_with_spin_orbit_eV": 1.14, "magnetic_order": "none"}, "structure": {"cell": {"a": 5.825, "b": 12.484, "c": 9.534}, "sites": [["Ba", "2a", 0, 0, 0], ["Ba", "4d", 0, 0.2605, 0.2917], ["Th", "2b", 0, 0.5, 0.9072], ["Se", "2a", 0, 0, 0.3493], ["Se", "4c", 0.2955, 0, 0.699], ["Se", "4d", 0, 0.2664, 0.9479], ["Se", "4d", 0, 0.4046, 0.6113]], "relaxed_in": "r²SCAN+rVV10", "starting_structure": "a calculated one from the Materials Project", "before_relaxation": {"space_group": "Imm2", "cell": {"a": 5.867, "b": 12.618, "c": 9.625}, "sites": [["Ba", "2a", 0, 0, 0], ["Ba", "4d", 0, 0.2606, 0.2925], ["Th", "2b", 0, 0.5, 0.9085], ["Se", "2a", 0, 0, 0.35], ["Se", "4c", 0.2969, 0, 0.6985], ["Se", "4d", 0, 0.268, 0.9487], ["Se", "4d", 0, 0.4057, 0.614]]}}, "notes_on_the_results": {"notes": ["Relaxed Ba₃ThSe₇: space group Imm2, 11 atoms in the primitive cell, 31.51 Å³ per atom, 5.73 g/cm³", "Neighbours: Ba1 has 9 Se at 3.32 to 3.36 Å. Ba2 has 9 Se at 3.28 to 3.96 Å. Th has 8 Se at 2.94 to 3.06 Å. Se1 has 2 Th at 2.96 Å (159° apart) and 3 Ba (2 at 3.30 and 1 at 3.33 Å). Se2 has 1 Se at 2.38 Å, 1 Th at 3.03 Å and 3 Ba (2 at 3.34 and 1 at 3.35 Å). Se3 has 1 Th at 2.94 Å and 4 Ba (1 at 3.28, 2 at 3.29 and 1 at 3.36 Å). Se4 has 1 Se at 2.38 Å, 1 Th at 3.06 Å and 5 Ba (2 at 3.32, 1 at 3.54 and 2 at 3.96 Å).", "Formation energy: −1.920 eV per atom, from bcc Ba (space group Im-3m), fcc Th (space group Fm-3m) and trigonal Se (space group P3_121).", "Magnetism: no moments survive from a start with parallel spins.", "Band gap (r²SCAN+rVV10): 1.18 eV, indirect, from a point near k = (0.51, 0, 0) to the zone-boundary point k = (0.5, 0.5, 0). At their nearest, the two edges' k-points lie 0.25 Å⁻¹ apart. The least direct gap is 1.19 eV, at a point near k = (0.5, 0, 0). Here k is in the reciprocal axes of the conventional cell.", "Band gap in r²SCAN+rVV10, with spin–orbit coupling: 1.14 eV, against 1.18 eV without it. With it the least direct gap is 1.16 eV.", "In r²SCAN+rVV10 the coupling raises the formation energy by 0.001 eV per atom, to −1.919."]}, "run_times": {"this_calculation": ["r²SCAN+rVV10 single point, 3 runs (11 atoms): from 17 s (24 k-points) to 35 s (32 k-points, spin-polarised) on 4 vCPUs (AMD EPYC), summing to 84 s.", "r²SCAN+rVV10 relaxation (11 atoms, 32 k-points, 6 steps): 40 s on 4 vCPUs (AMD EPYC).", "r²SCAN+rVV10 single point with band energies (11 atoms, 32 k-points, bands at 57 k-points): 16 s on 16 vCPUs (AMD EPYC).", "r²SCAN+rVV10 single point with band energies (11 atoms, 32 k-points, bands at 22 k-points): 25 s on 4 vCPUs (AMD EPYC).", "r²SCAN+rVV10+SOC single point with band energies (11 atoms, 24 k-points, bands at 10 k-points): 22 s on 16 vCPUs (AMD EPYC).", "Together these used 20 vCPU-minutes."]}}